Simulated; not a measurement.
{"formula": "FeCoAl", "space_group": "P3m1", "property": "surface energy and work function", "of": {"face": "(0 0 0 1)", "terminations": ["half a plane of Co, with Al at 0.91 Å beneath it as cut", "half a plane of Co, with Al at 0.79 Å beneath it as cut"]}, "method": {"name": "r²SCAN on a slab", "program": "dft", "known_error": "In our r²SCAN tests on four faces of Fe and Ni, work functions were 0.25 to 1.0 eV too low, and Fe's mean surface energy matched measurement; other magnets' are untested."}, "notes": ["Those differ slightly, which adds to the error of any difference between the runs, and can by itself fail a check.", "The slab was started in the crystal's magnetic order, and no other was tried at the face.", "The surface stress is rough: in our test on one face of a metal, it went from 0.8 to 1.9 N/m with the mesh and the thickness.", "The moments are sizes, for each element's outermost atoms, however deep those lie. Each is within a sphere whose radius is about 0.4 of its atom's shortest bond, so a change in that bond at the face changes the value by that alone.", "The cut leaves half of one plane on each side, and a face that ends in a whole plane can have very different values.", "The cut breaks 28.7 Co–Al (2.45 to 2.52 Å), 21.5 Al–Al (2.87 Å), 17.9 Fe–Co (2.49 to 2.83 Å), 10.8 Co–Co (2.90 Å) and 7.2 Fe–Al (2.53 Å) bonds per nm², for the two new faces together.", "The slab's two sides differ, so its energy and stress are their means, and any pair of numbers is in the order of the terminations.", "The slab is bare and stoichiometric. A learned potential (PET-OMat) chose its cut and starting positions, from which r²SCAN relaxed it, with its middle held. A reconstruction may have been missed, and no other thickness was tried.", "The remaining notes are on the crystal's structure and ground state.", "r²SCAN puts the magnetic metals Cr, Fe and Co too low in energy beside many of their compounds, so one that has been made can seem unstable, most of all where that element is among its competing phases.", "r²SCAN can give a metal moments that are too large, or that the real one lacks, and can choose the wrong order."], "values": {"mean_surface_energy_J_per_m2": 2.33, "work_function_eV": [4.29, 4.42], "mean_tensile_surface_stress_averaged_over_directions_N_per_m": 2.1, "outer_atoms_move_out_from_slab_middle_A": [{"Co": -0.33}, {"Co": -0.35}], "moment_within_spheres_of_topmost_atoms_μB": [{"Co": 1.89, "Fe": 2.83}, {"Co": 1.82, "Fe": {"least": 2.26, "greatest": 2.77}}], "their_moment_within_spheres_in_the_crystal_μB": [{"Co": 1.02, "Fe": 2.81}, {"Co": 1.02, "Fe": 2.27}]}, "structure": {"cell": {"a": 4.013, "c": 5.002}, "sites": [["Fe", "1a", 0, 0, 0], ["Fe", "1b", "1/3", "2/3", 0.1736], ["Co", "1a", 0, 0, 0.4982], ["Co", "1c", "2/3", "1/3", 0.846], ["Al", "1b", "1/3", "2/3", 0.6793], ["Al", "1c", "2/3", "1/3", 0.3414]], "relaxed_in": "r²SCAN", "starting_structure": "a calculated one from the Alexandria database", "slab": {"atoms": 36, "thickness_A": 15.0, "surface_cell": {"a": 4.01, "b": 6.95, "gamma": 90.0}}}, "ground_state": {"method": "r²SCAN", "program": "dft", "energy_above_hull_meV_per_atom": 81, "magnetic_order": "ferromagnetic"}, "notes_on_the_results": {"notes": ["Another cut of this face gives 2.43 J/m², as the mean of its two sides."]}, "run_times": {"this_property": ["The learned potential PET-OMat, first guess at the structure, which DFT may not use (6 atoms): 7 s on 4 vCPUs (Intel Xeon).", "The learned potential PET-OMat, screening and relaxations of candidate slabs, 4 runs (at most 96 atoms): from 26 s (1 face) to 2.9 min (14 faces) on 16 vCPUs (AMD EPYC), summing to 4.7 min.", "r²SCAN relaxation in a fixed cell, 3 runs (spin-polarised, cell with vacuum, 7 steps): from 71 s (18 atoms, 72 k-points) to 5.3 min (36 atoms, 48 k-points) on 16 vCPUs, summing to 9.2 min.", "r²SCAN single point, 3 runs (spin-polarised): from 60 s (12 atoms, 1,456 k-points) to 2.6 min (36 atoms, 88 k-points, cell with vacuum) on 16 vCPUs (AMD EPYC), summing to 6.2 min.", "r²SCAN single point (18 atoms, 154 k-points, spin-polarised, cell with vacuum): 5 s on one H100 GPU.", "r²SCAN single point, 2 runs (6 atoms, spin-polarised): 11 min (2,904 k-points) and 23 min (2,926 k-points) on 4 vCPUs.", "r²SCAN relaxation in a fixed cell, 2 runs (spin-polarised, cell with vacuum): 21 s (18 atoms, 81 k-points, 4 steps) and 5.1 min (36 atoms, 40 k-points, 7 steps) on 16 vCPUs (AMD EPYC).", "r²SCAN single point, 4 runs (spin-polarised): from 17 s (6 atoms, 2,548 k-points) to 3.8 min (36 atoms, 77 k-points, cell with vacuum) on 16 vCPUs (AMD EPYC), summing to 6.2 min.", "Together these used 11 vCPU-hours and 5 s of an H100.", "These runs were for 5 cuts of its faces together."]}}